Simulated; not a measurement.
{"formula": "Fr3RhCl6", "space_group": "C2/m", "property": "band gap", "method": {"name": "HSE06, without phonons or spin–orbit coupling, but for the values that name the coupling", "program": "dft", "known_error": "In our tests on 13 compounds of Ru, Rh or Os without moments, to which it gave under 2.3 eV, HSE06's gap was always wider than the measured one, by 0.35 eV on average."}, "notes": ["If this gap lies between the filled and the empty d levels of Rh, excitations within that shell can absorb light far below it.", "The change that spin–orbit coupling makes to the gap is from HSE06 made self-consistent with it.", "Coordinates of k are in the reciprocal axes of the conventional cell.", "The remaining notes are on the crystal's structure and ground state.", "Nearly all the compounds of Fr from which the hull is built are copies of like elements' compounds, so a missing competing phase is likelier than usual."], "values": {"band_gap_eV": 3.58, "gap_type": "direct", "valence_top_at": "zone-boundary point k = (1, 0, 0)", "conduction_bottom_at": "zone-boundary point k = (1, 0, 0)", "least_direct_gap_eV": 3.58, "band_gap_with_spin_orbit_eV": 3.51, "least_direct_gap_with_spin_orbit_eV": 3.51}, "structure": {"cell": {"a": 13.254, "b": 7.564, "c": 8.145, "beta": 123.23}, "sites": [["Fr", "2a", 0, 0, 0], ["Fr", "4i", 0.2393, 0, 0.7405], ["Rh", "2d", 0, 0.5, 0.5], ["Cl", "4i", 0.2958, 0, 0.24], ["Cl", "8j", 0.0382, 0.2814, 0.3363]], "relaxed_in": "r²SCAN+rVV10", "starting_structure": "a guess, made by putting other elements into another crystal's structure, with its cell estimated from like compounds, by learned potentials and a fit to DFT's volumes"}, "ground_state": {"method": "r²SCAN+rVV10", "program": "dft", "energy_above_hull_meV_per_atom": 36, "band_gap_eV": 2.22, "band_gap_with_spin_orbit_eV": 2.15, "magnetic_order": "none"}, "run_times": {"this_property": ["HSE06 single point with band energies, 2 runs (10 atoms): 14 s (16 k-points, bands at 1 k-point) and 16 s (3×3×3 k-mesh, bands at 7 k-points) on 16 vCPUs (Intel Xeon).", "HSE06+SOC single point with band energies (10 atoms, 16 k-points, bands at 1 k-point): 6.5 min on 32 vCPUs (Intel Xeon).", "Together these used 3.6 vCPU-hours."]}}